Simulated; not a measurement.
{"material": "amorphous Si₀.₉Pr₀.₁O₁.₉₅ on GaN", "family": "amorphous insulators on GaN and silicon carbide", "design": {"channel": "GaN", "host": "Si", "guest": "Pr", "share": 0.1, "nitrogen": 0}, "what": "one cell of amorphous Si₀.₉Pr₀.₁O₁.₉₅", "formula": "Pr4O76Si35", "method": "Quenched from the melt with the learned potential PET-MAD, which also gave the vibrations, and relaxed with its cell in r²SCAN (our DFT code). The gap with vibrations is from one snapshot, so its difference from the gap at rest is noisy. A gap is at Γ. It passes over one filled level for every 20 anions, and up to as many empty ones that are spread over fewer than ten atoms. The optical permittivity is from r²SCAN in VASP.", "check_against_measurements": {"summary": "Barriers for holes were compared with 18 photoemission values from three groups, mostly of simple oxides on GaN. A change of insulator within one group's values was 0.63 eV off, against 1.03 eV for predicting no change, but among the metal oxides alone it was hardly better than predicting no change. Barriers for electrons failed the same check (1.6 eV off, no better than no change), and oxynitrides, the interface's own dipole and the other properties are unchecked.", "properties": {"barrier for holes": {"bar": "missed, with an error in a change of 0.63 eV, where 0.5 was allowed and predicting no change gives 1.03", "least_change_taken_as_resolved": "0.65 eV"}}, "failed": {"barrier for electrons": "an error in a change of 1.63 eV, against a bar of 0.50 and 1.60 for predicting no change"}}, "known_limit": "Against 12 measured cases on GaN and SiC, ten of this method's conduction edges were within about 0.8 eV, as often high as low. MgO's was about 3 eV too low, and that of an oxide of Al and Ti 1.5 eV too high. So a change in the barrier for electrons between insulators was no better than predicting none. Where our DFT code holds a lanthanide's 4f shell in the core, it uses pslibrary's PAW files with an added f projector. That projector was set by agreement with VASP, so a repeat in VASP isn't wholly independent.", "caveats": ["The learned potential treated Pr as La. DFT has Pr with its 4f shell in the core, so the edges leave out any 4f levels.", "By our own rule, a cell is partly crystallised if its cations' strongest Bragg peak is over half a perfect crystal's. Glassy ones have 0.15 to 0.4 of it, and some lie between.", "The hybrid's gaps of these glasses can miss those of real films by about 2 eV either way. Silica's is 9.9 eV against a measured 8.9 (Afanas'ev and Stesmans, 2000), and MgO's barriers on GaN are 2.3 eV for holes and 0.1 for electrons, against a measured 1.2 and 2.8 (Supardan and colleagues, 2019)."], "quench_ps": 13.8, "partly_crystallised": false, "density_g_cm3": 2.514, "optical_permittivity_zz": 2.195, "gap_ev": {"r2scan": 5.412, "hse06": 6.428, "dielectric_dependent_pbe0": 9.212, "dielectric_dependent_pbe0_with_vibrations": 8.946}, "cations": {"Pr": {"anions_around": 6.25, "median_bond_angstrom": 2.531}, "Si": {"anions_around": 4.0, "median_bond_angstrom": 1.623}}, "largest_force_left_ev_angstrom": 0.023, "structure_from_learned_potential": {"lattice_angstrom": [[12.136, 0.0, 0.0], [0.0, 12.136, 0.0], [0.0, 0.0, 12.136]], "sites_fractional": [["O", 0.1531, 0.16, 0.2112], ["O", 0.0028, 0.0856, 0.7847], ["O", 0.822, 0.9495, 0.516], ["O", 0.3451, 0.4499, 0.9418], ["Si", 0.3549, 0.903, 0.9593], ["Si", 0.9078, 0.1031, 0.3032], ["Si", 0.8421, 0.2973, 0.8904], ["Si", 0.6625, 0.5306, 0.5534], ["O", 0.0502, 0.4961, 0.364], ["O", 0.52, 0.9812, 0.1767], ["O", 0.8127, 0.7963, 0.9561], ["Si", 0.4209, 0.2527, 0.6023], ["O", 0.2754, 0.7157, 0.5229], ["O", 0.619, 0.5434, 0.4264], ["Si", 0.0955, 0.1693, 0.7365], ["Si", 0.4663, 0.0282, 0.2886], ["Si", 0.4745, 0.4867, 0.9636], ["O", 0.9132, 0.7748, 0.3974], ["O", 0.9756, 0.7179, 0.8394], ["Si", 0.8928, 0.8686, 0.0404], ["O", 0.6391, 0.1222, 0.497], ["Si", 0.5217, 0.2738, 0.3618], ["O", 0.3328, 0.0369, 0.271], ["Si", 0.2676, 0.3591, 0.0026], ["O", 0.9889, 0.7787, 0.0825], ["O", 0.287, 0.2321, 0.9707], ["Si", 0.9893, 0.4748, 0.242], ["O", 0.2973, 0.3737, 0.131], ["O", 0.1993, 0.5199, 0.5182], ["O", 0.8113, 0.2451, 0.5299], ["O", 0.9046, 0.6031, 0.9988], ["O", 0.5122, 0.1521, 0.3088], ["O", 0.7876, 0.8184, 0.6812], ["Si", 0.7649, 0.3059, 0.6423], ["O", 0.1428, 0.3208, 0.458], ["O", 0.0538, 0.5117, 0.7932], ["O", 0.0339, 0.58, 0.1703], ["O", 0.658, 0.2358, 0.6807], ["O", 0.877, 0.1729, 0.9279], ["Si", 0.2475, 0.1327, 0.302], ["Si", 0.0232, 0.6498, 0.056], ["Si", 0.1806, 0.207, 0.5161], ["O", 0.3158, 0.8186, 0.8678], ["Si", 0.5764, 0.8428, 0.4207], ["O", 0.0366, 0.8918, 0.5207], ["O", 0.7341, 0.4257, 0.5917], ["O", 0.5016, 0.7325, 0.4294], ["O", 0.3557, 0.8525, 0.0877], ["Si", 0.1632, 0.4433, 0.4146], ["O", 0.6215, 0.8635, 0.5447], ["Si", 0.057, 0.3957, 0.861], ["Si", 0.3365, 0.3652, 0.2563], ["O", 0.0403, 0.3541, 0.199], ["O", 0.4864, 0.6037, 0.2557], ["O", 0.9451, 0.9688, 0.9696], ["O", 0.5446, 0.4043, 0.0331], ["O", 0.3144, 0.2469, 0.3111], ["O", 0.1419, 0.6825, 0.7044], ["Si", 0.0364, 0.2243, 0.2276], ["Pr", 0.0883, 0.7199, 0.509], ["O", 0.8223, 0.8937, 0.1469], ["Si", 0.5036, 0.607, 0.3887], ["O", 0.1486, 0.3979, 0.9579], ["Si", 0.0286, 0.6358, 0.7492], ["O", 0.7834, 0.1321, 0.3362], ["O", 0.5574, 0.5333, 0.6322], ["O", 0.9419, 0.9824, 0.3404], ["O", 0.292, 0.2328, 0.5851], ["Si", 0.6125, 0.1213, 0.6288], ["O", 0.4963, 0.9461, 0.3883], ["O", 0.9369, 0.6464, 0.6474], ["O", 0.6675, 0.5912, 0.1405], ["Si", 0.4891, 0.8812, 0.0954], ["Si", 0.3129, 0.5932, 0.5429], ["O", 0.1337, 0.6405, 0.9864], ["O", 0.4709, 0.3695, 0.279], ["Pr", 0.2652, 0.6477, 0.8594], ["O", 0.2127, 0.1325, 0.7907], ["O", 0.4388, 0.3549, 0.6881], ["O", 0.7358, 0.638, 0.5793], ["O", 0.6555, 0.2968, 0.3699], ["Si", 0.7292, 0.9124, 0.6041], ["Si", 0.4622, 0.4848, 0.7077], ["Si", 0.977, 0.086, 0.9176], ["Pr", 0.708, 0.4022, 0.1306], ["Si", 0.8084, 0.6871, 0.6775], ["Si", 0.8605, 0.6859, 0.902], ["O", 0.4968, 0.5175, 0.8328], ["O", 0.092, 0.1645, 0.6045], ["O", 0.4727, 0.2894, 0.4844], ["O", 0.3518, 0.5571, 0.6714], ["Si", 0.2211, 0.1251, 0.9244], ["O", 0.4915, 0.9221, 0.9658], ["O", 0.2875, 0.0173, 0.9583], ["Si", 0.5444, 0.6406, 0.1385], ["O", 0.9435, 0.3785, 0.924], ["O", 0.0789, 0.2977, 0.774], ["O", 0.4683, 0.605, 0.0311], ["O", 0.4799, 0.1384, 0.6437], ["O", 0.5589, 0.7738, 0.1308], ["Pr", 0.7988, 0.7341, 0.2423], ["O", 0.6745, 0.8209, 0.337], ["O", 0.784, 0.6378, 0.8018], ["O", 0.4061, 0.5472, 0.4581], ["O", 0.7416, 0.3368, 0.9625], ["Si", 0.7277, 0.2001, 0.4343], ["O", 0.991, 0.199, 0.3535], ["O", 0.6789, 0.0156, 0.6768], ["Si", 0.9274, 0.8998, 0.4463], ["O", 0.8374, 0.3112, 0.7533], ["O", 0.9382, 0.1441, 0.1752], ["O", 0.8586, 0.4759, 0.2401], ["O", 0.0945, 0.1272, 0.9719], ["O", 0.1997, 0.1121, 0.4245], ["O", 0.2597, 0.451, 0.3225]]}, "structure_after_r2scan": {"lattice_angstrom": [[12.976, 0.398, -0.537], [0.398, 11.777, 0.379], [-0.537, 0.379, 11.989]], "sites_fractional": [["O", 0.1363, 0.1446, 0.2317], ["O", 0.0149, 0.095, 0.7835], ["O", 0.7931, 0.9348, 0.5025], ["O", 0.3956, 0.3673, 0.9889], ["Si", 0.3258, 0.8797, 0.984], ["Si", 0.8889, 0.1348, 0.3078], ["Si", 0.8802, 0.3281, 0.8832], ["Si", 0.6325, 0.533, 0.5841], ["O", 0.0473, 0.4984, 0.3817], ["O", 0.5048, 0.9723, 0.1796], ["O", 0.8386, 0.7848, 0.9368], ["Si", 0.4387, 0.2635, 0.5975], ["O", 0.2455, 0.7294, 0.4847], ["O", 0.5874, 0.5495, 0.4546], ["Si", 0.1124, 0.1612, 0.7415], ["Si", 0.4618, 0.037, 0.2835], ["Si", 0.4855, 0.4561, 0.9753], ["O", 0.889, 0.7761, 0.3801], ["O", 0.9882, 0.7177, 0.8198], ["Si", 0.9072, 0.8579, 0.0273], ["O", 0.6603, 0.1487, 0.4959], ["Si", 0.5014, 0.2886, 0.3454], ["O", 0.3351, 0.0403, 0.2693], ["Si", 0.28, 0.339, 0.011], ["O", 0.017, 0.7804, 0.0628], ["O", 0.2651, 0.2044, 0.0287], ["Si", 0.9977, 0.4885, 0.2496], ["O", 0.2556, 0.4005, 0.1232], ["O", 0.2046, 0.5192, 0.5243], ["O", 0.7939, 0.3027, 0.522], ["O", 0.9505, 0.5915, 0.9936], ["O", 0.4991, 0.1662, 0.29], ["O", 0.7895, 0.7944, 0.6775], ["Si", 0.764, 0.3153, 0.6527], ["O", 0.1603, 0.3111, 0.4731], ["O", 0.077, 0.5184, 0.7715], ["O", 0.0599, 0.5823, 0.1829], ["O", 0.7243, 0.1962, 0.6995], ["O", 0.8853, 0.1909, 0.9108], ["Si", 0.2474, 0.1289, 0.3074], ["Si", 0.0539, 0.6453, 0.0572], ["Si", 0.2147, 0.1915, 0.533], ["O", 0.2888, 0.8035, 0.8869], ["Si", 0.5691, 0.8375, 0.4159], ["O", 0.0011, 0.8995, 0.5003], ["O", 0.6625, 0.4029, 0.6296], ["O", 0.477, 0.7504, 0.4173], ["O", 0.3625, 0.8181, 0.1114], ["Si", 0.1631, 0.4412, 0.4265], ["O", 0.6226, 0.8284, 0.5432], ["Si", 0.0908, 0.3916, 0.8314], ["Si", 0.3043, 0.3791, 0.2508], ["O", 0.0395, 0.3581, 0.2215], ["O", 0.4822, 0.6085, 0.259], ["O", 0.936, 0.9736, 0.9584], ["O", 0.5956, 0.3953, 0.0089], ["O", 0.293, 0.2514, 0.2988], ["O", 0.1291, 0.6983, 0.6765], ["Si", 0.032, 0.2231, 0.2468], ["Pr", 0.0707, 0.7272, 0.4799], ["O", 0.8393, 0.8668, 0.1301], ["Si", 0.4827, 0.6183, 0.392], ["O", 0.2031, 0.3947, 0.904], ["Si", 0.0314, 0.6447, 0.7235], ["O", 0.7829, 0.2097, 0.3266], ["O", 0.5458, 0.5722, 0.666], ["O", 0.8775, 0.003, 0.3289], ["O", 0.324, 0.2185, 0.5995], ["Si", 0.6433, 0.1233, 0.6291], ["O", 0.511, 0.9651, 0.3955], ["O", 0.9344, 0.6396, 0.6268], ["O", 0.6596, 0.5698, 0.1643], ["Si", 0.477, 0.8696, 0.1016], ["Si", 0.2981, 0.6091, 0.5268], ["O", 0.1549, 0.6243, 0.9938], ["O", 0.43, 0.3852, 0.2651], ["Pr", 0.2507, 0.6335, 0.8471], ["O", 0.2107, 0.1288, 0.8329], ["O", 0.4434, 0.3784, 0.6669], ["O", 0.7369, 0.5997, 0.5934], ["O", 0.6219, 0.3254, 0.3554], ["Si", 0.7207, 0.8892, 0.5955], ["Si", 0.4498, 0.5059, 0.7087], ["Si", 0.9763, 0.0914, 0.9116], ["Pr", 0.7439, 0.398, 0.1258], ["Si", 0.8175, 0.6606, 0.6726], ["Si", 0.8943, 0.6742, 0.8916], ["O", 0.4476, 0.5107, 0.8438], ["O", 0.1415, 0.1336, 0.6186], ["O", 0.4606, 0.2915, 0.4686], ["O", 0.345, 0.5863, 0.6614], ["Si", 0.2006, 0.1088, 0.9666], ["O", 0.445, 0.9227, 0.9728], ["O", 0.2445, 0.983, 0.0069], ["Si", 0.5417, 0.6238, 0.1461], ["O", 0.9988, 0.3668, 0.9069], ["O", 0.0938, 0.3001, 0.7375], ["O", 0.4694, 0.5705, 0.046], ["O", 0.5257, 0.1657, 0.6503], ["O", 0.5608, 0.7599, 0.1159], ["Pr", 0.7733, 0.7257, 0.2331], ["O", 0.6507, 0.804, 0.3304], ["O", 0.823, 0.6081, 0.802], ["O", 0.3886, 0.5625, 0.452], ["O", 0.8095, 0.3914, 0.9632], ["Si", 0.7163, 0.2473, 0.4288], ["O", 0.9913, 0.1871, 0.3708], ["O", 0.6749, 0.9918, 0.6643], ["Si", 0.8905, 0.9015, 0.4304], ["O", 0.8489, 0.354, 0.7456], ["O", 0.9234, 0.1799, 0.1825], ["O", 0.8747, 0.5114, 0.2311], ["O", 0.0792, 0.1239, 0.9889], ["O", 0.2311, 0.1023, 0.4381], ["O", 0.2379, 0.4586, 0.3264]]}, "run_times": ["r²SCAN and HSE06 on the channel's crystal in our DFT code (4 atoms): 11 s on 16 vCPUs (Intel Xeon).", "melt, quench and vibrations of the glass with PET-MAD, 6 runs (115 atoms): 2,128 to 2,393 s each on 4 vCPUs (AMD EPYC).", "r²SCAN relaxation of the glass in our DFT code, 6 runs (115 atoms): 228 to 1,319 s each on 16 vCPUs (Intel Xeon).", "levels of the glass in our DFT code, once with HSE06 and twice with dielectric-dependent PBE0, 6 runs (115 atoms): 410 to 557 s each on 16 vCPUs (Intel Xeon).", "melt and quench of the insulator on the channel with PET-MAD, 10 runs (295 atoms): 1,626 to 1,943 s each on 16 vCPUs (AMD EPYC, Intel Xeon).", "r²SCAN relaxation of the stack in our DFT code, 10 runs (385 atoms): 667 to 1,728 s each on 16 vCPUs (Intel Xeon)."]}